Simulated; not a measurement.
{"formula": "LaMg2GaSn", "space_group": "I4mm", "property": "optical response and colour of a metal", "method": {"name": "r²SCAN", "program": "dft", "known_error": "In our tests on 21 metals, its reflectance near 633 nm missed the measured one by 4 percentage points in the median, but by 19 to 28 in copper, TiN and AuAl₂, and in an earlier test by 38 in VN."}, "notes": ["The spectrum is that of independent particles, without local fields or spin–orbit coupling. The free electrons' damping isn't calculated, but taken as 0.1 eV. The transitions between bands are smeared by 0.1 eV, and their lifetimes, which would smooth peaks and dips, are left out.", "A reflectance is a flat surface's at normal incidence, and the colour is that of its mirror reflection in daylight. They and ε are means over polarisations. The film is free-standing and has that mean ε, and the sunlight is AM1.5G. The sphere is far smaller than the wavelength, and a value for a range is a mean over photon energy.", "r²SCAN misplaces the f levels of La, so the transitions from or to them are unreliable.", "The lowest plasmon is taken as the first energy at which ε₁ rises through zero with an ε₂ under 2, or under 5 if that zero is sharp. The strongest peak of energy loss can lie far higher. Over 8 eV ε₁ often grazes zero, so the plasmon can be many eV wide, and another zero could have counted. Its energy hasn't been tested against measurement."], "structure": {"cell": {"a": 4.516, "c": 12.128}, "sites": [["La", "2a", 0, 0, 0], ["Mg", "4b", 0, 0.5, 0.2394], ["Ga", "2a", 0, 0, 0.6109], ["Sn", "2a", 0, 0, 0.3919]], "relaxed_in": "r²SCAN", "starting_structure": "a calculated one from the Open Quantum Materials Database"}, "values": {"unscreened_plasma_energy_of_free_electrons_eV": 3.72, "least_unscreened_plasma_energy_over_polarisations_eV": 3.18, "polarisation_of_plasmon_and_onset": "along c", "lowest_plasmon_eV": 12.5, "interband_onset_eV": null, "reflectance_percent": {"450 nm": 53, "550 nm": 51, "633 nm": 53, "650 nm": 53}, "permittivity_at_633_nm": {"ε1": -0.08, "ε2": 19}, "interband_ε2": {"0.5 eV": 65, "0.75 eV": 26, "1 eV": 19, "1.25 eV": 24, "1.5 eV": 22, "2 eV": 18, "3 eV": 13, "5 eV": 8.2}, "plasmonic_quality_−ε1/ε2_at_633_nm": 0.0, "colour_CIELAB": {"L*": 77, "a*": 0, "b*": -1, "C*": 1}, "sunlight_absorbed_by_an_opaque_piece_percent": 44, "daylight_through_a_10_nm_film_percent": 25, "width_of_hyperbolic_range_eV": 0.0, "absorption_of_a_small_sphere_in_water_um2_per_um3": {"400 to 700 nm": 16, "700 to 1350 nm": 6.1}, "mean_interband_ε2_from_800_to_2500_nm": 27}, "ground_state": {"method": "r²SCAN", "program": "dft", "energy_above_hull_meV_per_atom": 20, "magnetic_order": "none"}, "notes_on_the_results": {"notes": ["The free electrons' plasma energy is 3.72 eV (3.2 across c and 4.6 along c). The plasmon is given for light polarised along c, where the crystal conducts best. With the transitions between bands, the lowest plasmon lies at 12.50 eV, where that polarisation's ε₁ rises through zero and ε₂, with the free electrons' part, is 0.19.", "For light polarised along c, the ε₂ of the transitions between bands is already over 1 at 0.3 eV, the lowest energy that is looked at, so no onset is given. A clear window, in which it stays under 1 just above the plasmon, is looked for only where the plasmon lies under 5 eV.", "At 633 nm, by axis, ε is 0.67 + 18i across c and −1.6 + 20i along c. Depending on the polarisation, it reflects 52% across c and 55% along c, a contrast of 4 points by the unrounded values.", "The absorption of a small sphere of it in water has no strong, clear peak between 0.5 and 5 eV, but rises to 61 μm² per μm³ by 5 eV. The sphere's plasmon needs ε₁ near −3.5 and a small ε₂.", "From 1.00 eV to 2.50 eV, ε₁ is negative for one polarisation and positive for another. But to count as hyperbolic it has to be larger in size than ε₂ in both, and no such range is 0.05 eV wide. Within that stretch it comes nearest at 1.26 eV, where ε is 5.0 + 23i across c and −6.7 + 29i along c."]}, "run_times": {"this_property": ["r²SCAN single point with independent-particle optics (5 atoms, 512 k-points, 77 bands, k·p interpolation between the k-points): 66 s on 4 vCPUs (AMD EPYC)."]}}